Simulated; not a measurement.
{"formula": "Ca2Rh4GaSn3", "space_group": "P-4m2", "property": "relaxed structure and formation energy", "method": {"name": "r²SCAN", "program": "dft", "known_error": "On alloys and other crystals with few anions or none in our tests, it missed measured formation enthalpies by 0.05 eV per atom and volumes by 1.5% on average. Its competing phases and elements may have used any of our builds. Put on one zero, their energies agreed within 0.13 meV per atom in nine of ten, but about one magnetic run in fifty ended in another state."}, "notes": ["A learned potential took the relaxation's first steps, and DFT finished it. No distortion of lower symmetry was looked for, except any that an order of spins or orbitals brings, so the crystal may be unstable against one.", "The values with spin–orbit coupling rest on a further run, with no atom moved. All the others leave it out.", "The hull is built from a list of measured and predicted phases of these elements, in the same method. Most of those were relaxed by a learned potential and then loosely by DFT, which in a few left the potential's cell as it was.", "In our tests the cohesive energies of 22 transition metals missed by 0.4 eV per atom on average, and a compound carries its elements' errors in proportion.", "The states at the Fermi level are averaged over about 0.1 eV.", "A label such as Rh1 counts that element's sites, in the structure's order.", "The formation energy is relative to fcc Ca, fcc Rh, α-Ga and grey Sn.", "Our list of phases has no other structure of this formula, so none was compared.", "r²SCAN puts grey tin, the reference for Sn, about 0.1 eV per atom too far below white tin, the metal (against the real difference in Mehl et al., arXiv:2010.07168). So a metal's formation energy can be about 0.1 eV too high for each Sn atom, as our fit to measured intermetallics also finds, with a wide scatter. That changes its energy above the hull only where elemental Sn is a competing phase."], "structure": {"cell": {"a": 4.375, "c": 10.727}, "sites": [["Ca", "2g", 0, 0.5, 0.2504], ["Rh", "1a", 0, 0, 0], ["Rh", "1b", 0.5, 0.5, 0], ["Rh", "2g", 0, 0.5, 0.6274], ["Ga", "1c", 0.5, 0.5, 0.5], ["Sn", "1d", 0, 0, 0.5], ["Sn", "2g", 0, 0.5, 0.8688]], "relaxed_in": "r²SCAN", "before_relaxation": {"source": "a calculated one from the Alexandria database", "space_group": "P-4m2", "cell": {"a": 4.425, "c": 10.756}, "sites": [["Ca", "2g", 0, 0.5, 0.2475], ["Rh", "1a", 0, 0, 0], ["Rh", "1b", 0.5, 0.5, 0], ["Rh", "2g", 0, 0.5, 0.6271], ["Ga", "1c", 0.5, 0.5, 0.5], ["Sn", "1d", 0, 0, 0.5], ["Sn", "2g", 0, 0.5, 0.8688]]}}, "values": {"formation_energy_eV_per_atom": -0.673, "energy_above_hull_meV_per_atom": 27, "cohesive_energy_eV_per_atom": 4.53, "band_gap_eV": 0.0, "states_at_fermi_level_per_eV_per_atom": 0.47, "unenhanced_sommerfeld_coefficient_mJ_per_K2_per_mol_of_atoms": 1.1, "density_g_per_cm3": 7.42, "volume_Å3_per_atom": 20.54, "magnetic_order": "none", "formation_energy_with_spin_orbit_eV_per_atom": -0.67, "band_gap_with_spin_orbit_eV": 0.0, "states_at_fermi_level_with_spin_orbit_per_eV_per_atom": 0.47, "dimensions_of_bonding": 3, "is_polar": false, "nearest_neighbours_Å": {"Rh–Ga": 2.58, "Rh–Sn": 2.58, "Ca–Sn": 3.35}, "neighbours": {"Ca": "6 Sn (4 at 3.35 and 2 at 3.46 Å), 8 Rh (4 at 3.36 and 4 at 3.46 Å) and 2 Ga at 3.46 Å [1 more Sn at 4.09 Å]", "Rh1 and Rh2": "4 Sn at 2.60 Å, 4 Rh at 3.09 Å and 4 Ca at 3.46 Å", "Rh3": "2 Ga at 2.58 Å, 3 Sn (2 at 2.58 and 1 at 2.59 Å) and 4 Ca at 3.36 Å", "Ga": "4 Rh at 2.58 Å, 4 Sn at 3.09 Å and 4 Ca at 3.46 Å [distorted cuboctahedron]", "Sn1": "4 Rh at 2.58 Å, 4 Ga at 3.09 Å and 4 Ca at 3.46 Å [distorted cuboctahedron]", "Sn2": "5 Rh (1 at 2.59 and 4 at 2.60 Å) and 4 Ca at 3.35 Å"}, "lowest_mixture_of_other_formulas": [{"formula": "CaRh2Sn2", "space_group": "P4/nmm", "share_of_atoms": 0.5, "formation_energy_eV_per_atom": -0.658, "structure_is_from": "Alexandria"}, {"formula": "CaRhSn", "space_group": "Pnma", "share_of_atoms": 0.3, "formation_energy_eV_per_atom": -0.751, "structure_is_from": "OQMD"}, {"formula": "RhGa", "space_group": "Pm-3m", "share_of_atoms": 0.2, "formation_energy_eV_per_atom": -0.727, "structure_is_from": "the Materials Project"}], "energy_above_that_mixture_meV_per_atom": 27}, "notes_on_the_results": {"notes": ["No lower state came from starting with parallel or opposed spins."]}, "run_times": {"relaxation_and_ground_state": ["The learned potential PET-MAD, first guess at the structure, which DFT may not use (10 atoms): 10 s on 4 vCPUs (Intel Xeon).", "r²SCAN single point, 8 runs (10 atoms): from 15 s (192 k-points, light settings) to 39 s (192 k-points, spin-polarised, light settings) on 4 vCPUs (AMD EPYC), summing to 3.1 min.", "r²SCAN single point, 4 runs (20 atoms, spin-polarised, light settings): from 20 s to 42 s (both of those: 96 k-points) on 16 vCPUs (AMD EPYC), summing to 1.7 min.", "r²SCAN relaxation (10 atoms, 196 k-points, 5 steps): 10 s on 16 vCPUs (AMD EPYC).", "r²SCAN single point with band energies (10 atoms, 256 k-points, bands at 121 k-points): 16 s on 16 vCPUs (AMD EPYC).", "r²SCAN single point with density of states (10 atoms, 147 k-points, 1,176-point k-mesh for the density of states): 15 s on 16 vCPUs (AMD EPYC).", "r²SCAN+SOC single point with density of states (10 atoms, 147 k-points, 1,176-point k-mesh for the density of states): 48 s on 16 vCPUs (AMD EPYC).", "Together these used 65 vCPU-minutes."]}}